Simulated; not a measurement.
{"formula": "TaAlGe", "space_group": "F222", "property": "optical response and colour of a metal", "method": {"name": "r²SCAN", "program": "dft", "known_error": "In our tests on 21 metals, its reflectance near 633 nm missed the measured one by 4 percentage points in the median, but by 19 to 28 in copper, TiN and AuAl₂, and in an earlier test by 38 in VN."}, "notes": ["The spectrum is that of independent particles, without local fields or spin–orbit coupling. The free electrons' damping isn't calculated, but taken as 0.1 eV. The transitions between bands are smeared by 0.1 eV, and their lifetimes, which would smooth peaks and dips, are left out.", "A reflectance is a flat surface's at normal incidence, and the colour is that of its mirror reflection in daylight. They and ε are means over polarisations. The film is free-standing and has that mean ε, and the sunlight is AM1.5G. The sphere is far smaller than the wavelength, and a value for a range is a mean over photon energy. The dip is the lowest clear local minimum from 390 to 750 nm, and its place is only rough.", "The lowest plasmon is taken as the first energy at which ε₁ rises through zero with an ε₂ under 2, or under 5 if that zero is sharp. The strongest peak of energy loss can lie far higher. Over 8 eV ε₁ often grazes zero, so the plasmon can be many eV wide, and another zero could have counted. Its energy hasn't been tested against measurement."], "caution": "The crystal's structure or ground state is in some doubt; see the notes after the results.", "structure": {"cell": {"a": 5.045, "b": 8.575, "c": 8.94}, "sites": [["Ta", "4a", 0, 0, 0], ["Ta", "4c", 0.25, 0.25, 0.25], ["Al", "8i", 0.25, 0.5838, 0.25], ["Ge", "8f", 0, 0.3364, 0]], "relaxed_in": "r²SCAN", "starting_structure": "a calculated one from the Alexandria database"}, "values": {"unscreened_plasma_energy_of_free_electrons_eV": 4.53, "least_unscreened_plasma_energy_over_polarisations_eV": 4.44, "polarisation_of_plasmon_and_onset": "none, as they are those of the mean ε", "lowest_plasmon_eV": 18.99, "interband_onset_eV": null, "reflectance_percent": {"450 nm": 44, "550 nm": 49, "633 nm": 51, "650 nm": 51}, "permittivity_at_633_nm": {"ε1": 7.7, "ε2": 22}, "dip_in_reflectance": {"wavelength_nm": 410, "reflectance_percent": 40}, "interband_ε2": {"0.5 eV": 20, "0.75 eV": 22, "1 eV": 19, "1.25 eV": 17, "1.5 eV": 19, "2 eV": 22, "3 eV": 12, "5 eV": 18}, "colour_CIELAB": {"L*": 75, "a*": 1, "b*": 6, "C*": 6}, "sunlight_absorbed_by_an_opaque_piece_percent": 49, "daylight_through_a_10_nm_film_percent": 24, "width_of_hyperbolic_range_eV": 0.0, "absorption_of_a_small_sphere_in_water_um2_per_um3": {"400 to 700 nm": 12, "700 to 1350 nm": 5.4}, "mean_interband_ε2_from_800_to_2500_nm": 19}, "ground_state": {"method": "r²SCAN", "program": "dft", "energy_above_hull_meV_per_atom": 49, "magnetic_order": "none"}, "notes_on_the_results": {"notes": ["The free electrons' plasma energy is 4.53 eV (4.4 along a, 4.7 along b and 4.4 along c). The mean ε₁ first rises through zero at 1.00 eV, but with an ε₂ of 21 that is too damped to count as a plasmon. The lowest zero that is sharp, or has little loss, is the plasmon at 18.99 eV.", "Up to 8 eV, the mean ε₂ of the transitions between bands has local peaks of 22 at 1.9 eV and 19 at 4.5 eV. It is already over 1 at 0.3 eV, the lowest energy that is looked at, so no onset is given. A clear window, in which it stays under 1 just above the plasmon, is looked for only where the plasmon lies under 5 eV.", "At 633 nm, depending on the polarisation, it reflects 54% along a, 48% along b and 51% along c, a contrast of 7 points by the unrounded values.", "The absorption of a small sphere of it in water has no strong, clear peak between 0.5 and 5 eV, but rises to 27 μm² per μm³ by 5 eV. The sphere's plasmon needs ε₁ near −3.5 and a small ε₂.", "From 4.74 eV to 5.68 eV, ε₁ is negative for one polarisation and positive for another, and that is the widest of several such stretches. But to count as hyperbolic it has to be larger in size than ε₂ in both, and no such range is 0.05 eV wide. Within that stretch it comes nearest at 5.46 eV, where ε is −0.20 + 18i along a, 3.8 + 19i along b and −3.5 + 18i along c.", "The remaining notes are on the crystal's structure and ground state.", "Another structure of this formula, one from OQMD in space group Fdd2, lies 32 meV per atom below the crystal."]}, "run_times": {"this_property": ["r²SCAN single point with independent-particle optics (6 atoms, 9×9×9 k-mesh, 71 bands, k·p interpolation between the k-points): 76 s on 4 vCPUs (AMD EPYC)."]}}